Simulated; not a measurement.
{"formula": "Li4Ba2InBi3", "space_group": "P-4m2", "property": "magnetic ground state among collinear orders", "method": {"name": "r²SCAN+rVV10", "program": "dft", "known_error": "On metals with no moment on V to Ni or in an f shell in our tests, it told rightly whether a magnet has a net moment or is an antiferromagnet in 4 of 7, gave moments to 7 of 18 that have no magnetic order, and made weak magnets' moments several times too large. Its competing phases and elements may have used any of our builds. Put on one zero, their energies agreed within 0.13 meV per atom in nine of ten, but about one magnetic run in fifty ended in another state."}, "notes": ["The moments are spins alone, and a site's is that within a sphere whose radius is about 0.4 of its atom's shortest bond.", "The values with spin–orbit coupling rest on a further run, with no atom moved and the spins started along c. All the others leave it out.", "The polarisation is averaged over about 0.1 eV."], "caution": "Some of these results are doubtful; see the notes after them.", "values": {"magnetic_order": "ferromagnetic", "kind_of_order_is_decided_in_this_method": false, "net_moment_μB_per_formula_unit": 0.77, "magnetisation_T": 0.032, "site_moments_μB": {"Ba": 0.03, "In": 0.13}, "spin_polarisation_at_fermi_level_percent": 16, "with_spin_orbit": {"net_spin_moment_μB_per_formula_unit": 0.9}, "without_it_on_the_same_k_points": {"net_spin_moment_μB_per_formula_unit": 0.97}, "list_of_orders": [{"order": "parallel spins", "energy_meV_per_magnetic_atom": 0}, {"order": "no moments", "energy_meV_per_magnetic_atom": 13.8}]}, "structure": {"cell": {"a": 4.84, "c": 11.843}, "sites": [["Li", "1a", 0, 0, 0], ["Li", "1b", 0.5, 0.5, 0], ["Li", "2g", 0, 0.5, 0.3643], ["Ba", "2g", 0, 0.5, 0.7647], ["In", "1c", 0.5, 0.5, 0.5], ["Bi", "1d", 0, 0, 0.5], ["Bi", "2g", 0, 0.5, 0.1327]], "relaxed_in": "r²SCAN+rVV10", "starting_structure": "a calculated one from the Alexandria database"}, "ground_state": {"method": "r²SCAN+rVV10", "program": "dft", "energy_above_hull_meV_per_atom": 59}, "notes_on_the_results": {"notes": ["By their coarse meshes of k-points, the list's energies can be several meV off.", "The magnetic order is undecided, since no order with opposed spins was tried. The values are for parallel spins. DFT often gives a metal weak moments that the real one lacks, so this one's may not be real.", "This is the lowest state found from two collinear starts. The list's distances and energies, per In, are from rougher runs with fewer k-points, on the structure relaxed from parallel spins. With the two compared states relaxed and with the full k-points, the best other state lies 14.6 meV per In higher. Most of the moment lies outside the spheres of the atoms that count as magnetic, so these energies aren't couplings between those atoms' spins."]}}